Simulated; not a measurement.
{"formula": "Ga2PaBr6", "space_group": "R-3", "property": "magnetic ground state among collinear orders", "method": {"name": "r²SCAN+rVV10", "program": "dft", "known_error": "On compounds of Ce, Yb and the actinides in our tests, it told rightly whether a magnet has a net moment or is an antiferromagnet in 29 of 41, and gave moments to 30 of 43 that have no magnetic order. Its competing phases and elements may have used any of our builds. Put on one zero, their energies agreed within 0.13 meV per atom in nine of ten, but about one magnetic run in fifty ended in another state."}, "notes": ["The moments are spins alone, and a site's is that within a sphere whose radius is about 0.4 of its atom's shortest bond.", "The values with spin–orbit coupling rest on a further run, with no atom moved and the spins started along c. All the others leave it out.", "Few compounds of Pa have been made, so a missing competing phase is likelier than usual.", "A partly filled 5f shell has several states in r²SCAN, and a calculation can end in one that is up to 0.1 eV per atom above the lowest, with another gap and another ranking of the magnetic orders.", "The moments on protactinium are the spins alone, without the orbital moment, which opposes the spin and is usually as large or larger. The real moments on protactinium, and their order, may be quite different, or they may vanish.", "r²SCAN puts the filled 5f levels of protactinium too high and the empty ones too low, so the real gap may be much wider than r²SCAN's, as it was by 1.5 to 2 eV in our tests of three dioxides.", "With spin–orbit coupling a gap in r²SCAN+rVV10 is usually too narrow, so it needn't be nearer the real one than the gap without."], "caution": "Some of these results are doubtful; see the notes after them.", "values": {"magnetic_order": "ferromagnetic", "kind_of_order_is_decided_in_this_method": false, "net_moment_μB_per_formula_unit": 1.0, "magnetisation_T": 0.038, "site_moments_μB": {"Pa": 0.96}, "with_spin_orbit": {"sizes_of_spin_moments_μB": {"Pa": 0.88}, "net_spin_moment_μB_per_formula_unit": 0.94}, "without_it_on_the_same_k_points": {"sizes_of_spin_moments_μB": {"Pa": 0.96}, "net_spin_moment_μB_per_formula_unit": 1.0}, "list_of_orders": [{"order": "spins opposed in none of the Pa–Pa pairs at 7.49 Å and all at 7.68 Å", "energy_meV_per_magnetic_atom": -0.1}, {"order": "spins opposed in 2/3 of the Pa–Pa pairs at 7.49 Å and 2/3 at 7.68 Å", "energy_meV_per_magnetic_atom": -0.1}, {"order": "spins opposed in 2/3 of the Pa–Pa pairs at 7.49 Å and 1/3 at 7.68 Å", "energy_meV_per_magnetic_atom": 0.0}, {"order": "parallel spins", "energy_meV_per_magnetic_atom": 0}]}, "structure": {"cell": {"a": 7.489, "c": 19.039}, "sites": [["Ga", "6c", 0, 0, 0.2081], ["Pa", "3a", 0, 0, 0], ["Br", "18f", 0.0035, 0.4103, 0.7542]], "relaxed_in": "r²SCAN+rVV10", "starting_structure": "a calculated one from the Alexandria database"}, "ground_state": {"method": "r²SCAN+rVV10", "program": "dft", "energy_above_hull_meV_per_atom": 78}, "notes_on_the_results": {"notes": ["By their coarse meshes of k-points, the list's energies can be several meV off.", "The magnetic order is undecided, since the lowest states are too close to rank with confidence. One of them has opposed spins and no net moment, and the values are for another. The spins lie 7.5 Å or more apart and hardly couple, so they would be paramagnetic at all but the lowest temperatures.", "No state is clearly lower than this one, of those found from five collinear starts. The list's distances and energies, per Pa, are from rougher runs with fewer k-points, on the structure relaxed from parallel spins. With the full k-points, and relaxed only where that promised a gain, the best other state lies 0.1 meV per Pa lower. That is so slight that parallel spins are shown by convention. The gap depends on the order: in r²SCAN+rVV10 and on the same k-points, another state, with opposed spins and no net moment, has a gap that is 0.08 eV wider. The list leaves out the state without moments, which lies at +581."]}}